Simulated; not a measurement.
{"formula": "C4H8ClF2NO2", "space_group": "P2_1/c", "property": "band gap", "method": {"name": "HSE06, without phonons or spin–orbit coupling, but for the values that name the coupling", "program": "dft", "known_error": "In our tests on crystals of molecules or rare-gas atoms, HSE06's gap was 2 to 4.6 eV narrower than our G₀W₀'s and 3.8 narrower than one measured band gap, though 0.3 above one edge of absorption."}, "notes": ["Coordinates of k are in the reciprocal axes of the conventional cell."], "values": {"band_gap_eV": 6.22, "gap_type": "indirect", "valence_top_at": "Γ", "conduction_bottom_at": "zone-boundary point k = (0.5, 0, 0)", "least_direct_gap_eV": 6.29, "least_direct_gap_at": "zone-boundary point k = (0.5, 0, 0)", "band_gap_with_spin_orbit_eV": 6.2}, "structure": {"cell": {"a": 4.658, "b": 15.775, "c": 8.844, "beta": 96.97}, "sites": [["C", "4e", 0.062, 0.1404, 0.0571], ["C", "4e", 0.172, 0.1942, 0.9358], ["C", "4e", 0.2895, 0.0941, 0.1612], ["C", "4e", 0.3232, 0.1458, 0.8218], ["H", "4e", -0.0133, 0.2275, 0.875], ["H", "4e", 0.0126, -0.0019, 0.2238], ["H", "4e", 0.0459, 0.0779, 0.3465], ["H", "4e", 0.314, 0.0095, 0.3428], ["H", "4e", 0.317, 0.243, 0.9886], ["H", "4e", 0.4111, 0.0523, 0.0949], ["H", "4e", 0.4353, 0.1398, 0.2224], ["H", "4e", 0.4365, 0.664, 0.8368], ["O", "4e", 0.3104, 0.0691, 0.803], ["O", "4e", 0.4743, 0.1968, 0.7442], ["N", "4e", 0.1579, 0.0423, 0.2739], ["Cl", "4e", 0.268, 0.6134, 0.0045], ["F", "4e", 0.0939, 0.6911, 0.3561], ["F", "4e", 0.1387, 0.5827, 0.5098]], "relaxed_in": "r²SCAN+rVV10", "starting_structure": "a measured one from the Crystallography Open Database"}, "ground_state": {"method": "r²SCAN+rVV10", "program": "dft", "energy_above_hull_meV_per_atom": 147, "band_gap_eV": 5.16, "magnetic_order": "none"}, "notes_on_the_results": {"notes": ["The gap with spin–orbit coupling is HSE06's, less the 0.02 eV that the coupling takes from the gap in r²SCAN on this structure.", "The remaining notes are on the crystal's structure and ground state.", "Its volume ends 5% smaller than in the measured structure from which it began. The calculation leaves out thermal and zero-point expansion."]}, "run_times": {"this_property": ["HSE06 single point with band energies (72 atoms, 8 k-points, bands at 4 k-points): 59 s on 16 vCPUs (Intel Xeon).", "r²SCAN single point, 2 runs (72 atoms): 5 s (16 k-points) and 37 s (64 k-points) on 16 vCPUs.", "r²SCAN single point with band energies, 2 runs (72 atoms, 16 k-points): 8 s (bands at 21 k-points) and 32 s (bands at 54 k-points) on 16 vCPUs.", "r²SCAN+SOC single point with band energies (72 atoms, 16 k-points, with a search for the band edges over many further k-points): 59 s on 16 vCPUs (Intel Xeon).", "Together these used 53 vCPU-minutes.", "Of these, the runs added for a study of the band edges with spin–orbit coupling (methods run: r²SCAN, r²SCAN+SOC) used 38 vCPU-minutes.", "A calculation may also rest on runs that weren't added for it."]}}